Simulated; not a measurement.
{"material": "amorphous Ge₄₇Si₁₃Sb₉Te₃₁", "family": "selector and phase-change alloys", "design": {"base": "Ge", "second": "Te", "second_percent": 31, "third": "Sb", "third_percent": 9, "fourth": "Si", "fourth_percent": 13}, "nominal_atomic_percent": {"Ge": 47.0, "Sb": 9.0, "Si": 13.0, "Te": 31.0}, "method": "One cell of this glass, which learned potentials quenched from the melt and DFT then relaxed. One cell's values scatter about the glass's. The melts were cooled under a load, which was chosen to bring six trial glasses near their measured densities. So fast a quench leaves more disorder than a real glass has, and the composition may really crystallise or unmix. VASP then calculated the cells in r²SCAN+rVV10 at one k-point, without spin. A learned potential proposes how the ions follow a strain or a field, and directions in which it slides are pinned. That can leave one cell's modulus a fifth too high. The moduli are Voigt's averages, an upper bound. Neighbours are counted within 0.4 Å of the sum of their covalent radii but not across four-membered rings, and their means are over the atoms. The mean bond length averages each kind of bond's median. The formation energy is from the elements' crystals and molecules, with no correction. The electrons' responses are plain r²SCAN's. The spectrum is of independent electrons on a finer mesh, with the empty bands raised by HSE06's shift. Tauc's line is fitted where α is 100,000 to 400,000 per cm. The index is at 1550 nm, from that spectrum alone. The index leaves out the defects' absorption, below the Tauc gap or under 0.25 eV in r²SCAN. A nearly gapless cell's index can be a fifth from the others'.", "check_against_measurements": {"summary": "Against measurements on chalcogenide films and glasses, this method's mean error, and its root-mean-square error in a change, were: density 3% low and 4% (32 cases, and 1 with no value); Young's modulus 14% low and 20% (32 cases); index 7% high and 11% (18 cases); dielectric constant κ 4% high and 24% (8 cases, and 2 with no value); Tauc gap 22% low and 29% (27 cases). Over amorphous materials of all sorts, they were 1% high and 2% for 50 bond lengths, and 1% high and 13% for 53 coordination numbers. Between like materials the Tauc gap did no better than predicting no change. There were too few cases to judge dielectric constant κ. No formation energy or thermal conductivity was compared.", "properties": {"density": {"bar": "met", "least_change_taken_as_resolved": "10%"}, "Young's modulus": {"bar": "missed, with an error in a change of 20%, against a bar of 13% and 44% for predicting no change", "least_change_taken_as_resolved": "22%"}, "refractive index": {"bar": "missed, with an error in a change of 11%, against a bar of 3.5% and 22% for predicting no change", "least_change_taken_as_resolved": "13%"}, "mean bond length": {"bar": "missed, with an error in a change of 2.7% among films, against a bar of 2% and 22% for predicting no change", "least_change_taken_as_resolved": "4%"}, "mean coordination number": {"bar": "missed, with an error in a change of 13% (15% among films), against a bar of 10% and 69% for predicting no change", "least_change_taken_as_resolved": "17%"}}, "failed": {"Tauc gap, between like materials": "an error in a change of 29%, against a bar of 9% and 24% for predicting no change"}}, "atoms_in_the_cell": {"Ge": 46, "Sb": 8, "Si": 13, "Te": 30}, "density_g_per_cm3": 5.161, "youngs_modulus_gpa": 43.775, "mean_coordination": 3.32, "mean_bond_length_angstrom": 2.569, "formation_energy_ev_per_atom": 0.11, "refractive_index": 4.762, "tauc_gap_ev": 0.569, "bulk_modulus_gpa": 30.254, "shear_modulus_gpa": 17.387, "hse06_gap_between_levels_at_gamma_ev": 0.721, "failures": ["It gave no response to a field. Its ε∞ was very uneven or far too large, as a level in the gap can make it, and is left out."], "structure_from_the_learned_potential": {"cubic_cell_side_angstrom": 14.057, "positions_angstrom": {"Ge": [[7.727, 1.173, 6.648], [4.331, 3.744, 6.577], [3.428, 4.786, 4.355], [3.836, 12.97, 13.76], [7.687, 8.694, 13.097], [9.279, 5.608, 8.073], [3.101, 11.737, 8.952], [10.352, 9.62, 4.36], [0.25, 9.77, 13.826], [7.512, 6.145, 1.38], [6.505, 2.654, 3.877], [6.167, 1.014, 10.104], [6.858, 4.947, 13.4], [3.628, 3.841, 9.011], [0.944, 10.541, 11.613], [10.838, 10.818, 2.262], [8.815, 10.65, 11.92], [5.844, 0.061, 7.828], [12.742, 12.4, 2.667], [6.001, 12.434, 3.805], [2.597, 11.024, 2.575], [0.757, 7.759, 1.125], [0.596, 11.673, 1.305], [12.16, 7.855, 4.12], [0.577, 11.51, 8.303], [4.029, 7.261, 3.824], [2.839, 13.743, 10.355], [7.85, 5.793, 6.039], [4.946, 10.966, 5.528], [7.157, 10.746, 2.42], [6.244, 9.661, 9.366], [9.94, 1.05, 7.971], [4.548, 0.477, 11.945], [4.52, 3.258, 2.578], [9.304, 2.034, 0.789], [6.755, 3.52, 6.196], [5.374, 11.628, 7.859], [4.665, 10.804, 12.936], [10.699, 3.519, 7.823], [4.277, 12.939, 2.118], [8.98, 6.745, 10.246], [2.058, 8.594, 3.092], [5.942, 9.504, 0.606], [13.19, 0.205, 10.985], [10.287, 12.503, 10.815], [0.338, 8.653, 4.926]], "Sb": [[7.897, 8.547, 3.797], [3.436, 6.805, 12.424], [6.526, 6.83, 11.487], [8.942, 12.232, 1.109], [5.0, 7.099, 1.333], [12.408, 13.344, 8.506], [0.96, 1.699, 0.582], [1.823, 1.773, 9.033]], "Si": [[10.462, 5.752, 13.326], [5.596, 8.617, 5.158], [1.005, 12.945, 11.647], [13.978, 5.221, 6.184], [12.575, 7.298, 1.851], [7.291, 0.399, 4.365], [0.378, 10.822, 5.989], [1.458, 13.331, 13.875], [5.415, 3.174, 0.25], [9.243, 7.46, 0.342], [11.907, 6.041, 5.594], [12.881, 12.32, 5.106], [11.062, 8.82, 0.953]], "Te": [[10.652, 3.892, 5.217], [1.396, 7.156, 6.813], [10.859, 11.29, 6.293], [12.763, 0.945, 2.25], [6.099, 3.635, 9.906], [0.114, 2.535, 11.463], [11.112, 7.4, 7.518], [0.875, 4.157, 4.079], [1.461, 5.573, 13.994], [3.317, 9.711, 10.834], [2.912, 1.14, 2.844], [5.825, 7.333, 7.314], [2.427, 5.946, 9.94], [8.441, 3.967, 2.606], [6.828, 1.066, 0.269], [11.987, 4.922, 1.129], [13.693, 9.483, 9.666], [2.467, 11.964, 5.06], [11.873, 9.661, 12.807], [11.451, 6.297, 11.089], [13.321, 3.913, 8.264], [3.47, 2.755, 12.757], [9.001, 9.4, 9.493], [6.481, 11.831, 11.345], [9.054, 3.758, 12.605], [8.8, 0.787, 10.428], [3.708, 1.126, 6.595], [9.501, 0.017, 3.263], [13.306, 0.554, 6.077], [11.389, 13.835, 12.827]]}}, "structure_relaxed_by_dft": {"cubic_cell_side_angstrom": 13.989, "positions_angstrom": {"Ge": [[7.695, 1.225, 6.64], [4.364, 3.798, 6.567], [3.461, 4.814, 4.343], [3.893, 12.767, 13.721], [7.532, 8.655, 13.135], [9.235, 5.596, 8.166], [3.058, 11.734, 8.722], [10.355, 9.538, 4.375], [0.362, 9.664, 13.627], [7.512, 6.093, 1.399], [6.49, 2.685, 3.826], [6.184, 0.993, 10.093], [6.802, 4.953, 13.336], [3.597, 3.795, 9.024], [1.052, 10.411, 11.362], [10.807, 10.702, 2.255], [8.574, 10.519, 11.863], [5.87, 0.067, 7.827], [12.704, 12.285, 2.548], [5.986, 12.413, 3.798], [2.667, 11.004, 2.543], [0.833, 7.699, 1.09], [0.669, 11.584, 1.225], [12.159, 7.802, 4.092], [0.552, 11.57, 8.131], [4.047, 7.283, 3.847], [2.85, 13.621, 10.267], [7.87, 5.811, 6.085], [4.935, 10.948, 5.512], [7.188, 10.695, 2.504], [6.052, 9.569, 9.37], [9.946, 1.054, 7.878], [4.574, 0.334, 11.887], [4.486, 3.292, 2.547], [9.306, 2.063, 0.735], [6.794, 3.535, 6.161], [5.397, 11.582, 7.838], [4.176, 10.372, 13.025], [10.66, 3.539, 7.887], [4.307, 13.015, 2.111], [8.948, 6.674, 10.41], [2.087, 8.598, 3.068], [5.861, 9.603, 0.73], [13.106, 0.126, 10.934], [10.126, 12.309, 10.791], [0.377, 8.634, 4.889]], "Sb": [[7.901, 8.461, 3.857], [3.365, 7.0, 12.352], [6.267, 6.837, 11.5], [8.94, 12.157, 1.14], [5.035, 7.132, 1.378], [12.41, 13.342, 8.367], [0.93, 1.733, 0.412], [1.856, 1.694, 8.885]], "Si": [[10.486, 5.728, 13.239], [5.583, 8.588, 5.226], [1.039, 12.822, 11.558], [13.973, 5.275, 6.275], [12.568, 7.257, 1.817], [7.262, 0.437, 4.347], [0.38, 10.833, 5.848], [1.522, 13.276, 13.775], [5.344, 3.177, 0.195], [9.204, 7.405, 0.297], [11.889, 6.011, 5.613], [12.781, 12.299, 4.98], [11.023, 8.744, 0.904]], "Te": [[10.732, 3.802, 5.256], [1.378, 7.282, 6.928], [10.857, 11.208, 6.318], [12.669, 0.906, 2.108], [6.095, 3.607, 9.876], [13.926, 2.497, 11.54], [11.041, 7.391, 7.503], [0.898, 4.253, 4.121], [1.635, 5.453, 0.054], [3.058, 9.391, 9.939], [2.866, 1.18, 2.886], [5.774, 7.157, 7.313], [2.302, 5.826, 9.951], [8.503, 3.985, 2.655], [6.785, 1.088, 0.305], [11.95, 4.889, 1.163], [13.252, 9.765, 9.576], [2.483, 11.987, 5.007], [11.86, 9.687, 12.743], [11.57, 6.217, 11.04], [13.263, 4.038, 8.407], [3.448, 2.654, 12.596], [8.879, 9.281, 9.476], [6.095, 11.481, 11.405], [9.015, 3.785, 12.488], [8.805, 0.772, 10.383], [3.726, 1.129, 6.624], [9.496, 0.077, 3.25], [13.18, 0.645, 5.89], [11.306, 13.662, 12.784]]}}, "run_times": ["melt and quench on a learned NEP in LAMMPS, and an anneal on PET-MAD-S 1.6, 6 runs (97 to 103 atoms): 720 to 1,389 s each on 4 vCPUs (AMD EPYC, Intel Xeon).", "r²SCAN+rVV10 relaxation in VASP, 6 runs (97 to 103 atoms): 312 to 672 s each on 16 vCPUs (AMD EPYC, Intel Xeon).", "r²SCAN response to a field in VASP (97 atoms): 1,896 s on 16 vCPUs (Intel Xeon).", "r²SCAN+rVV10 force constants in VASP (97 atoms): 390 s on 16 vCPUs (AMD EPYC).", "r²SCAN+rVV10 elastic constants in VASP, 6 runs (97 to 103 atoms): 597 to 1,700 s each on 16 vCPUs (AMD EPYC, Intel Xeon).", "HSE06 levels in VASP, 4 runs (97 to 103 atoms): 138 to 186 s each on 16 vCPUs (AMD EPYC, Intel Xeon).", "r²SCAN optical spectrum in VASP, 4 runs (97 to 103 atoms): 291 to 616 s each on 16 vCPUs (AMD EPYC, Intel Xeon).", "r²SCAN response to a field in VASP, with no result, 3 runs: 60 to 118 s each on 16 vCPUs (AMD EPYC)."]}